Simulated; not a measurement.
{"material": "amorphous SiO₂/largely crystalline HfO₂ with an oxide layer of 75% Ge and 25% B", "family": "dipole layers between amorphous silica and largely crystalline hafnia", "design": {"dopant": "Ge", "codopant": "B", "share": 25}, "added_cations_1e14_per_cm2": {"B": 1.81, "Ge": 5.44}, "method": "Learned potentials made this structure. NEP89 quenched the two films, and PET-MAD relaxed them, and then, with every mass set to 25 u, melted the middle of the stack at 5000 K, held it at 3200 K for 4.5 ps, cooled it to 1400 K in 9 ps and then to 100 K, and relaxed it. r²SCAN at 500 eV (PAW, Γ point, dipole correction) then relaxed it for up to 12 steps, towards 0.12 eV/Å. Atoms tagged 0 stayed where the potentials put them, and those tagged 2 moved as one body. The undoped stacks' and crystalline oxides' values were calculated beforehand in the DFT code, with the same PAW files. A threshold shift is the vacuum step of a blank, which is the same stack with a layer of HfO₂, less this stack's.", "check_against_measurements": "This method missed its check: for six elements, differences between mean shifts were 0.32 V off, where 0.25 was allowed and predicting no change gives 0.44. That supports a large change's direction, and not its size. The other quantities are unchecked. No measured shift was compared for B. No measured shift was compared for Ge.", "limits": "There is no silicon channel, gate metal or fixed charge, and the layer was put at the interface by hand. The potentials have no explicit long-range electrostatics. PET-MAD's energies favour large dipoles more than r²SCAN's do, so it probably exaggerates differences between layers. The slab's free faces can set its gap. The melt's height is fixed by an assumed volume for each oxide, which the added thickness mostly repeats.", "note": "This is one small glass. Its step scatters from glass to glass by 0.6 to 1.2 V, depending on the layer, so only the mean of many is a prediction. A state's shares are as the DFT code divides it among the atoms, and another division would give other shares.", "zero_of_the_shifts": "The blank only adds HfO₂ to HfO₂, which should shift nothing, yet its vacuum step lies 0.26 ± 0.05 V from that of the stack with no layer, for an unknown cause. So the zero of these shifts is unsure by about that much, and those from the blank were mostly more negative than the measured ones. This layer's mean shift is negative from the blank and positive from the stack with no layer, so the calculation doesn't show which way it moves a threshold.", "threshold_shift_of_all_cells_V": {"mean": -0.161, "standard_error": 0.087, "cells": 124, "mean_from_the_stack_with_no_layer": 0.099}, "r2SCAN": {"vacuum_step_hafnia_less_silica_eV": -1.391, "slab_gap_eV": 3.432, "highest_filled_state_shares": {"O": 0.94, "Si": 0.0, "Hf": 0.04, "B": 0.01, "Ge": 0.01}, "lowest_empty_state_shares": {"O": 0.53, "Si": 0.0, "Hf": 0.13, "B": 0.01, "Ge": 0.33}, "threshold_shift_V": 0.617, "largest_force_left_eV_per_angstrom": 0.078, "dopants": {"B": {"effective_coordination_number": 2.94, "oxygen_bond_angstrom": 1.374, "share_of_its_oxygens_on_Si": 0.0, "share_of_its_oxygens_on_Hf": 0.5}, "Ge": {"effective_coordination_number": 4.22, "oxygen_bond_angstrom": 1.789, "share_of_its_oxygens_on_Si": 0.0, "share_of_its_oxygens_on_Hf": 0.73}}, "Si_O_Si_bridges": 48, "oxygens_on_one_Si": 0, "O_O_bonds": 0}, "structure_from_the_learned_potentials": {"cell_angstrom": [10.5, 10.5, 29.0], "elements": "O O O O O O Si O O O O Si O Si O O O O O O Si Si O O O Si O O Si Si O O Si O O O Si Si O O O Si O Si O Si O O O O O Si Si Si O O Si Si O Si O Si O Si O O O Si O O O Si O O O Hf O O O Hf Hf Hf O O O Hf Hf O O O O O O O O O O O Hf O O Hf O Hf O Hf O O Hf Hf O O Hf O O Hf Hf Hf O O O O O Hf Hf Hf O O O O O O Hf O O O Hf Hf O O Hf Hf O O B O Ge Ge O Ge O O Ge O O Ge O O O Ge O O B O O O O", "tags": "10001101011011010100010001101011110100110100101110011000110110110010001012112222121121221212222111111221211221212112211222212111121221121112221211111111111111111111111", "positions_angstrom": [[0.049, 5.471, 12.471], [0.661, 9.747, 8.15], [6.392, 0.08, 5.885], [7.056, 6.276, 7.774], [9.206, 1.04, 11.693], [6.567, 4.408, 9.599], [3.548, 4.322, 8.396], [1.056, 0.235, 12.634], [1.014, 5.761, 5.527], [1.79, 9.205, 10.595], [6.055, 8.007, 12.656], [2.032, 4.522, 5.826], [3.402, 9.121, 12.638], [6.508, 9.355, 9.917], [0.21, 8.219, 6.032], [8.595, 2.083, 9.421], [8.786, 9.761, 6.874], [3.614, 5.373, 9.598], [6.623, 9.384, 8.299], [3.448, 2.837, 9.044], [7.683, 5.137, 8.705], [4.615, 8.282, 11.89], [4.848, 4.446, 7.427], [6.923, 8.059, 5.949], [3.56, 4.6, 5.174], [10.33, 6.017, 9.481], [4.006, 6.804, 11.663], [0.083, 6.417, 7.938], [1.563, 10.258, 9.401], [8.781, 2.547, 7.899], [7.377, 8.08, 10.448], [2.461, 4.68, 11.904], [1.823, 9.277, 12.215], [1.808, 7.965, 15.748], [0.452, 0.403, 5.771], [0.607, 2.856, 11.98], [10.4, 6.648, 6.328], [6.131, 1.59, 6.452], [0.62, 4.681, 10.004], [8.806, 7.511, 12.519], [1.228, 3.154, 5.377], [0.909, 4.396, 11.602], [7.602, 1.926, 7.011], [0.953, 1.858, 6.338], [0.129, 7.195, 10.542], [5.069, 4.354, 5.82], [8.757, 5.753, 9.718], [7.216, 2.843, 11.548], [4.957, 4.265, 11.65], [2.431, 1.623, 6.947], [10.278, 2.245, 7.392], [0.294, 1.322, 11.6], [7.947, 1.572, 10.815], [3.51, 1.493, 8.139], [5.62, 2.829, 5.5], [5.017, 1.381, 7.606], [7.336, 7.283, 11.885], [6.515, 4.28, 11.225], [8.871, 6.285, 5.842], [3.772, 5.281, 11.212], [0.831, 1.032, 10.099], [7.275, 6.494, 6.183], [7.094, 5.668, 11.847], [10.32, 7.058, 12.154], [2.263, 4.556, 7.438], [8.531, 4.134, 7.767], [6.982, 0.302, 10.52], [10.399, 9.663, 6.704], [6.222, 5.468, 5.428], [3.064, 0.186, 8.949], [0.9, 8.087, 12.822], [7.186, 9.444, 6.764], [10.295, 1.348, 17.0], [4.065, 10.259, 23.814], [3.944, 9.287, 19.679], [9.443, 8.088, 19.697], [9.301, 2.612, 21.812], [7.561, 7.819, 23.768], [7.567, 10.262, 23.817], [5.812, 3.86, 23.396], [5.793, 2.867, 19.698], [7.564, 1.202, 22.291], [5.755, 6.787, 18.269], [7.515, 1.46, 19.984], [4.063, 2.566, 23.764], [0.495, 0.321, 18.54], [4.067, 6.446, 22.29], [9.314, 0.082, 22.003], [7.684, 9.209, 20.143], [4.062, 5.009, 23.822], [0.533, 1.593, 20.086], [2.307, 2.606, 21.811], [0.567, 5.006, 23.826], [9.309, 7.86, 21.811], [5.816, 0.083, 21.999], [7.344, 4.09, 20.125], [10.325, 7.481, 17.788], [9.223, 9.825, 18.435], [2.362, 2.868, 19.676], [7.515, 6.8, 20.092], [0.658, 6.786, 20.201], [5.817, 9.111, 23.389], [5.81, 2.61, 21.808], [4.107, 5.583, 18.364], [7.562, 5.011, 23.826], [9.254, 3.452, 19.778], [4.514, 5.329, 16.262], [0.557, 2.564, 23.767], [9.311, 3.861, 23.401], [5.84, 8.11, 19.776], [5.816, 5.33, 22.006], [4.118, 1.375, 20.0], [7.564, 6.449, 22.296], [4.074, 6.779, 20.188], [6.028, 9.801, 18.597], [2.318, 9.108, 23.389], [0.568, 6.443, 22.294], [9.47, 3.285, 16.018], [2.491, 4.111, 17.834], [2.323, 7.855, 21.804], [7.557, 2.568, 23.769], [4.071, 7.817, 23.762], [9.316, 5.334, 22.014], [2.238, 8.129, 19.705], [4.064, 1.197, 22.289], [0.727, 5.578, 18.305], [0.154, 4.764, 16.69], [1.851, 9.444, 18.0], [0.763, 4.065, 19.758], [0.573, 7.814, 23.761], [8.01, 6.306, 16.746], [2.316, 5.328, 22.004], [9.315, 9.113, 23.394], [4.168, 9.903, 16.917], [8.443, 4.712, 15.078], [0.565, 10.255, 23.82], [7.429, 5.499, 18.43], [0.145, 0.716, 15.079], [4.063, 4.026, 19.855], [2.312, 0.08, 22.0], [0.563, 1.196, 22.294], [2.313, 3.86, 23.396], [9.935, 9.459, 15.588], [5.817, 7.859, 21.804], [6.509, 1.661, 16.979], [0.557, 9.3, 20.085], [0.028, 7.911, 16.051], [7.647, 0.042, 18.852], [5.821, 4.156, 18.03], [2.573, 9.443, 16.353], [9.294, 1.965, 14.517], [2.462, 6.734, 18.206], [2.319, 2.774, 16.566], [5.006, 9.067, 10.507], [7.53, 0.843, 17.202], [4.427, 0.134, 18.542], [2.116, 0.254, 15.348], [9.685, 6.746, 15.077], [1.08, 2.747, 15.382], [5.188, 3.754, 16.271], [6.518, 2.613, 15.972], [2.3, 1.618, 18.009], [8.707, 5.922, 15.625], [3.885, 2.666, 15.826], [9.329, 5.426, 19.134], [5.424, 1.682, 17.927], [8.597, 3.317, 17.918]]}, "structure_after_r2SCAN": {"cell_angstrom": [10.5, 10.5, 29.0], "elements": "O O O O O O Si O O O O Si O Si O O O O O O Si Si O O O Si O O Si Si O O Si O O O Si Si O O O Si O Si O Si O O O O O Si Si Si O O Si Si O Si O Si O Si O O O Si O O O Si O O O Hf O O O Hf Hf Hf O O O Hf Hf O O O O O O O O O O O Hf O O Hf O Hf O Hf O O Hf Hf O O Hf O O Hf Hf Hf O O O O O Hf Hf Hf O O O O O O Hf O O O Hf Hf O O Hf Hf O O B O Ge Ge O Ge O O Ge O O Ge O O O Ge O O B O O O O", "tags": "10001101011011010100010001101011110100110100101110011000110110110010001012112222121121221212222111111221211221212112211222212111121221121112221211111111111111111111111", "positions_angstrom": [[0.095, 5.487, 12.443], [0.661, 9.747, 8.15], [6.392, 0.08, 5.885], [7.056, 6.276, 7.774], [9.233, 1.033, 11.712], [6.572, 4.411, 9.604], [3.548, 4.322, 8.396], [1.172, 0.24, 12.633], [1.014, 5.761, 5.527], [1.814, 9.177, 10.56], [6.088, 7.997, 12.656], [2.032, 4.522, 5.826], [3.461, 9.126, 12.601], [6.552, 9.356, 9.919], [0.21, 8.219, 6.032], [8.619, 2.084, 9.425], [8.786, 9.761, 6.874], [3.638, 5.372, 9.596], [6.623, 9.384, 8.299], [3.448, 2.837, 9.044], [7.683, 5.137, 8.705], [4.663, 8.266, 11.873], [4.848, 4.446, 7.427], [6.923, 8.059, 5.949], [3.56, 4.6, 5.174], [10.328, 6.04, 9.485], [4.029, 6.804, 11.647], [0.083, 6.417, 7.938], [1.564, 10.26, 9.395], [8.781, 2.547, 7.899], [7.445, 8.104, 10.473], [2.498, 4.666, 11.894], [1.895, 9.262, 12.166], [2.538, 7.826, 15.561], [0.452, 0.403, 5.771], [0.628, 2.874, 11.943], [10.4, 6.648, 6.328], [6.131, 1.59, 6.452], [0.653, 4.721, 9.99], [8.842, 7.508, 12.582], [1.228, 3.154, 5.377], [0.946, 4.411, 11.578], [7.602, 1.926, 7.011], [0.953, 1.858, 6.338], [0.092, 7.23, 10.546], [5.069, 4.354, 5.82], [8.76, 5.747, 9.717], [7.262, 2.853, 11.554], [4.997, 4.276, 11.654], [2.431, 1.623, 6.947], [10.278, 2.245, 7.392], [0.317, 1.331, 11.634], [7.983, 1.572, 10.822], [3.51, 1.493, 8.139], [5.62, 2.829, 5.5], [5.017, 1.381, 7.606], [7.384, 7.292, 11.903], [6.552, 4.289, 11.227], [8.871, 6.285, 5.842], [3.804, 5.277, 11.21], [0.836, 1.009, 10.129], [7.275, 6.494, 6.183], [7.143, 5.674, 11.851], [10.354, 7.073, 12.169], [2.263, 4.556, 7.438], [8.531, 4.134, 7.767], [7.012, 0.307, 10.521], [10.399, 9.663, 6.704], [6.222, 5.468, 5.428], [3.064, 0.186, 8.949], [0.963, 8.101, 12.797], [7.186, 9.444, 6.764], [11.008, 1.282, 16.927], [4.82, 10.115, 23.665], [4.681, 9.144, 19.507], [10.186, 7.947, 19.553], [10.056, 2.468, 21.663], [8.316, 7.675, 23.619], [8.322, 10.117, 23.668], [6.568, 3.716, 23.247], [6.534, 2.725, 19.554], [8.319, 1.057, 22.142], [6.493, 6.639, 18.134], [8.283, 1.323, 19.822], [4.818, 2.422, 23.614], [1.24, 0.175, 18.392], [4.822, 6.302, 22.141], [10.069, -0.062, 21.854], [8.43, 9.072, 20.002], [4.817, 4.865, 23.673], [1.306, 1.426, 19.951], [3.062, 2.462, 21.662], [1.323, 4.862, 23.677], [10.064, 7.716, 21.662], [6.571, -0.061, 21.85], [8.076, 3.953, 20.007], [11.078, 7.326, 17.651], [9.971, 9.673, 18.29], [3.1, 2.715, 19.531], [8.265, 6.661, 19.945], [1.412, 6.637, 20.054], [6.572, 8.967, 23.24], [6.565, 2.465, 21.659], [4.85, 5.438, 18.218], [8.318, 4.867, 23.677], [9.976, 3.315, 19.646], [5.255, 5.176, 16.116], [1.313, 2.42, 23.618], [10.066, 3.717, 23.252], [6.585, 7.969, 19.628], [6.571, 5.186, 21.857], [4.877, 1.228, 19.857], [8.319, 6.305, 22.147], [4.821, 6.638, 20.038], [6.767, 9.664, 18.458], [3.073, 8.964, 23.24], [1.323, 6.299, 22.145], [10.145, 3.178, 15.909], [3.215, 3.946, 17.685], [3.078, 7.711, 21.655], [8.312, 2.424, 23.62], [4.826, 7.673, 23.613], [10.071, 5.19, 21.865], [2.98, 7.982, 19.551], [4.819, 1.053, 22.14], [1.467, 5.419, 18.17], [0.851, 4.647, 16.551], [2.57, 9.278, 17.824], [1.5, 3.904, 19.616], [1.328, 7.67, 23.612], [8.734, 6.196, 16.626], [3.071, 5.184, 21.855], [10.07, 8.968, 23.245], [4.896, 9.756, 16.752], [9.149, 4.611, 14.949], [1.321, 10.111, 23.67], [8.176, 5.35, 18.289], [0.83, 0.618, 14.971], [4.805, 3.877, 19.706], [3.067, -0.064, 21.851], [1.318, 1.052, 22.144], [3.069, 3.716, 23.247], [10.685, 9.356, 15.54], [6.572, 7.714, 21.655], [7.252, 1.513, 16.825], [1.306, 9.153, 19.939], [0.768, 7.784, 15.925], [8.396, -0.103, 18.694], [6.556, 4.006, 17.886], [3.298, 9.307, 16.184], [9.953, 1.845, 14.426], [3.205, 6.577, 18.061], [3.049, 2.606, 16.421], [5.054, 9.046, 10.492], [8.273, 0.694, 17.044], [5.168, -0.004, 18.373], [2.807, 0.139, 15.221], [10.376, 6.663, 14.938], [1.787, 2.616, 15.254], [5.918, 3.599, 16.132], [7.258, 2.473, 15.828], [3.063, 1.447, 17.866], [9.417, 5.821, 15.497], [4.618, 2.511, 15.688], [10.073, 5.285, 19.018], [6.167, 1.537, 17.774], [9.25, 3.249, 17.785]]}, "run_times": ["melt and quench of 2 cells with the learned potential PET-MAD, 64 runs (167 atoms): 2,628 to 5,734 s each on 4 vCPUs (AMD EPYC, Intel Xeon).", "r²SCAN relaxation, 127 runs (167 atoms): 89 to 947 s each on 16 vCPUs (AMD EPYC, Intel Xeon).", "HSE06 single point, 4 runs (167 atoms): 550 to 1,149 s each on 16 vCPUs (AMD EPYC, Intel Xeon)."]}